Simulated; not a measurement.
{"formula": "HfZr3Ge2", "space_group": "Fmm2", "property": "Bader charges", "method": {"name": "r²SCAN, with Bader's analysis of the density", "program": "our DFT code", "known_error": "In our tests on over 100 crystals, our DFT code's and VASP's mean charges of an element differed by 0.01 e in the median, and by about 0.3 e at most, in perchlorates, where our DFT code's match a calculation with all the electrons."}, "notes": ["A Bader charge is not an oxidation state: in a salt it's usually smaller, and in an alloy it also counts how the atoms share the space.", "Our own script averages the atoms' charges, and gives any maximum of the density on a bond between two like atoms of a non-metal or metalloid to those atoms.", "Electrons between the atoms, as in an electride, count as an atom's unless the density has a maximum there.", "The values leave out spin–orbit coupling."], "structure": {"cell": {"a": 5.379, "b": 9.386, "c": 9.425}, "sites": [["Hf", "4a", 0, 0, 0], ["Zr", "4a", 0, 0, 0.313], ["Zr", "8c", 0, 0.1556, 0.656], ["Ge", "8b", 0.25, 0.25, 0.4064]], "relaxed_in": "r²SCAN", "starting_structure": "a calculated one from the Open Quantum Materials Database"}, "values": {"mean_charges_e": {"Hf": 0.56, "Zr": 0.88, "Ge": -1.6}, "mean_basin_volumes_Å3": {"Hf": 20.3, "Zr": 18.1, "Ge": 22.1}}, "ground_state": {"method": "r²SCAN", "program": "our DFT code", "energy_above_hull_meV_per_atom": 2, "magnetic_order": "none"}, "run_times": {"this_property": ["Our DFT code, r²SCAN single point with Bader charges (6 atoms, 9×9×9 k-mesh): 35 s on 4 vCPUs (AMD EPYC)."]}}